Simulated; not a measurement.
{"formula": "CuAlTeS", "space_group": "Cc", "property": "point defect", "of": {"defect": "Cu vacancy"}, "method": {"name": "r²SCAN supercell at one k-point, searched from several starting structures in PBEsol, corrected for its size, and set against HSE06's band edges", "program": "VASP 6.6.1, with our DFT code for the band edges and the permittivity, and pydefect 0.10.1 for the correction"}, "notes": ["Charges from +1 to −1 were calculated, in a supercell of 48 atoms whose images lie 10.5 Å apart. There, at one mean-value k-point, away from Γ, VASP relaxed six defect structures with PBEsol, and then, with r²SCAN, the best at each charge that the defect held. A relaxation stops, often at its first step in the second functional, once it is predicted to gain under 4 meV more in the first or 8 meV in the second, and that gain is counted. One that runs out of steps may have up to 50 meV left. The size correction (after Kumagai and Oba) uses a static permittivity of 9.3 to 9.8 by axis.", "The remaining notes are on the crystal's structure and ground state.", "r²SCAN puts Cu's and Ag's filled d levels too high, so such a compound's gap is typically 0.6 to 1.1 eV too narrow, and can close."], "caution": "Some of these results are doubtful; see the notes after them.", "values": {"host_band_gap_eV": 2.48, "stable_charges": [0, -1], "transition_levels": [{"charges": "0/-1", "above_valence_band_eV": 0.07, "below_conduction_band_eV": 2.41, "kind": "shallow acceptor"}], "formation_energy_with_fermi_level_at_valence_band_top_eV": {"0": 0.84, "-1": 0.92}, "formation_energy_with_fermi_level_in_mid_gap_eV": -0.32, "growth_for_these_energies": {"favours_the_defect": "most", "chemical_potentials_from_elements_at_0_K_eV": {"Cu": -0.19}, "in_equilibrium_with": ["the phases into which the crystal would decompose, in its place", "elemental Te", "solid CuAlS₂ from the Materials Project", "solid CuAlTe₂ from the Materials Project", "solid CuAl₅S₈ from the Materials Project"]}, "opposite_growth": {"chemical_potentials_from_elements_at_0_K_eV": {"Cu": 0.0}, "in_equilibrium_with": ["the phases into which the crystal would decompose, in its place", "elemental Cu"], "adds_to_formation_energy_eV": 0.19}}, "structure": {"cell": {"a": 8.003, "b": 8.001, "c": 6.83, "beta": 124.73}, "sites": [["Cu", "4a", 0, 0.1511, 0], ["Al", "4a", 0.0449, 0.3941, 0.4986], ["Te", "4a", 0.148, 0.121, 0.7497], ["S", "4a", 0.15, 0.3788, 0.249]], "relaxed_in": "r²SCAN", "starting_structure": "a calculated one from the Open Quantum Materials Database"}, "ground_state": {"method": "r²SCAN", "program": "our DFT code", "energy_above_hull_meV_per_atom": 45, "magnetic_order": "none"}, "notes_on_the_results": {"notes": ["Aligned by the mean electrostatic potential, HSE06's valence-band top lies 0.63 eV below r²SCAN's, and its conduction-band bottom 0.02 eV above r²SCAN's, whose gap is 1.83 eV with the supercell's settings. These values leave out spin–orbit coupling, which narrows the ground state's gap by 0.02 eV. Unless it is said below, a deep level stays put while those edges move, so its depth changes by that edge's shift.", "The level (0/−1) is shallow: no deeper state of its hole was found by a search that began in PBEsol, and a hydrogen-like model with a calculated band mass of 0.49 free-electron masses binds it by roughly 0.075 eV.", "At a charge of −1, its 2 nearest S (at first 2.31 Å away) move about 0.05 Å outwards, and its 2 nearest Te (at first 2.59 Å away) move about 0.15 Å inwards.", "These energies put the crystal 45 meV per atom above its competing phases of other formulas, so it is taken as level with them, which narrows the chemical potentials' range or fixes them.", "With the Fermi level less than 1.56 eV below the conduction-band bottom its energy is below zero, so it would form until it had pushed the Fermi level back.", "HSE06 often makes so wide a gap too narrow, by a few tenths of an eV or, in the widest, by over 2 eV, so levels may lie further from one edge or both than is given, and one just inside the true gap may be missed. The edges' error also passes into the formation energies of charged states, and of those with a shallow or localised carrier."], "on_the_method": {"known_error": "This sort of defect wasn't checked systematically, but donors' levels deeper than 0.1 eV were 0.4 eV from measured ones on average, and anion vacancies' 0.6 eV; formation energies were 0.5 eV off for Schottky and Frenkel pairs, nearly all in halides, and a like calculation of neutral oxygen vacancies was 0.8 eV off."}}, "run_times": {"this_property": ["Our DFT code, r²SCAN single point (8 atoms, 60 k-points): 6 s on 4 vCPUs (AMD EPYC 9R45).", "Our DFT code, HSE06 single point with band energies (8 atoms, 60 k-points, bands at 2 k-points): 96 s on 16 vCPUs (Intel Xeon).", "Our DFT code, r²SCAN single point with band energies (8 atoms, 5×5×5 k-mesh, bands at 4 k-points): 8 s on 4 vCPUs (AMD EPYC 9R45).", "Our DFT code, r²SCAN DFPT Γ-point phonons, permittivity and Born charges with their ground state (8 atoms, 80 k-points, 288-point k-mesh for the density and further k-points of its own for the field's response): 86 s on 16 vCPUs (AMD EPYC).", "pydefect, finite-size charge corrections, 5 runs: 2 s each on 4 vCPUs (AMD EPYC), summing to 10 s.", "Its runs, timed or not, include those on the perfect crystal, and any on an element, but not those behind its hull of competing phases."]}}